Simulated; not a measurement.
{"formula": "Ho", "space_group": "P6_3/mmc", "property": "the elastic constants, and the bulk, shear and Young's moduli", "method": {"name": "small strains, starting from the crystal as relaxed in vdW-DF-cx", "program": "VASP 6.6.1", "run_in": "vdW-DF-cx", "as_run": ["VASP strained the relaxed crystal, in vdW-DF-cx."], "in_general": "The cell is strained slightly along each independent direction, its atoms are relaxed, and the elastic constants are read from the stresses, in the ground state's own method and magnetic order. The moduli are Hill's means for a dense polycrystal at 0 K. They say how a perfect crystal gives at first, and nothing of when it yields or breaks. Our DFT code, VASP or ABINIT gives the forces and stresses, and our own scripts fit the constants to them. Outside our DFT code they also relax the atoms, and they correct VASP's stress for its cutoff.", "caveats": ["Our PAW files hold the 4f electrons of Ho in the core, as those of a trivalent ion, so its 4f moments and levels are left out unless a method treats that shell by name."]}, "notes": ["VASP strained the relaxed crystal, in vdW-DF-cx."], "values": {"bulk_modulus_in_GPa": 44, "shear_modulus_in_GPa": 28, "Young's_modulus_in_GPa": 69}, "structure": {"cell": {"a": 3.531, "c": 5.494}, "sites": [["Ho", "2c", "1/3", "2/3", 0.25]], "relaxed_in": "vdW-DF-cx", "starting_structure": "a measured one from the Crystallography Open Database"}, "notes_on_the_results": {"notes": ["Elastic constants in GPa (atoms relaxed under strains of about 2%, x along a and y in the plane of a and b): C₁₁ = 76.3, C₁₂ = 21.4, C₁₃ = 27.6, C₃₃ = 92.6, C₄₄ = 27.5.", "A polycrystal, by Hill's mean: bulk modulus 44.0 GPa, shear modulus 27.7 GPa, Young's modulus 68.6 GPa, Poisson's ratio 0.24."]}, "run_times": {"this_calculation": ["The learned potential PET-OMat, finite-difference Hessian to precondition DFT's relaxation, 4 runs (2 atoms): 1 to 7 s each on 4 vCPUs (AMD EPYC), summing to 16 s.", "VASP, vdW-DF-cx relaxation in a fixed cell for the elastic constants, 4 runs (2 atoms, 7,935 k-points): from 50 s (1 step) to 5.4 min (3 steps) on 16 vCPUs, summing to 13 min.", "Together these used 3.4 vCPU-hours."]}}